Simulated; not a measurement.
{"formula": "CaGe2O5", "space_group": "C2/c", "property": "vacancy", "of": {"defect": "Ca vacancy", "charge": 0}, "method": {"name": "r²SCAN supercell, relaxed in a fixed cell", "program": "dft", "known_error": "In 25 pure metals the vacancy's energy was 0.3 eV from the measured one on average and up to 1.1 eV off, and five vacancies other than O's in compounds with a gap were 0.2 to 1.1 eV too low; no alloy or metallic compound was checked, and of magnetic compounds only two oxides, whose O vacancies were 0.3 and 0.9 eV too high."}, "notes": ["Only the neutral defect was calculated, though in a crystal with a gap a charged one may cost less.", "The remaining notes are on the crystal's structure and ground state.", "A measured crystal that otherwise matches it is reported with a distortion to a lower symmetry, which the calculated one lacks.", "The gap in r²SCAN is typically 20 to 30% too narrow, by our tests."], "values": {"formation_energy_with_its_atom_put_in_its_element_eV": null, "element_as": null, "change_of_net_moment_muB": null}, "structure": {"cell": {"a": 6.558, "b": 8.786, "c": 6.887, "beta": 113.21}, "sites": [["Ca", "4e", 0, 0.3291, 0.25], ["Ge", "4a", 0, 0, 0], ["Ge", "4e", 0, 0.685, 0.25], ["O", "4e", 0, 0.0689, 0.25], ["O", "8f", 0.1055, 0.202, 0.6017], ["O", "8f", 0.1934, 0.44, 0.9267]], "relaxed_in": "r²SCAN", "starting_structure": "a calculated one from the Materials Project"}, "ground_state": {"method": "r²SCAN", "program": "dft", "energy_above_hull_meV_per_atom": 0, "magnetic_order": "none"}, "notes_on_the_results": {"notes": ["Its energy isn't settled. It changes the moments of atoms over 5.1 Å away by up to 0.5 μB, so either its own holes or electrons have settled far from it, or the whole supercell has turned magnetic. In a supercell of 96 atoms that repeats every 11.0 Å, the calculation gave 10.49 eV for the vacancy, against fcc Ca (space group Fm-3m). The cell's net moment changed by 2.00 μB. A lone vacancy's energy in this crystal may be very different, so nothing here counts as a value. A learned potential (PET-OMat) gave DFT its first guess. Four further starting structures for DFT had a new bond between two of the vacancy's anions. Those gave no clearly lower form."]}, "run_times": {"this_property": ["The learned potential PET-OMat, relaxations of a supercell with a vacancy (95 atoms, 1 defect position): 69 s on 16 vCPUs (AMD EPYC).", "r²SCAN relaxation in a fixed cell, 9 runs (8 k-points): from 56 s (95 atoms, 5 steps) to 6.4 min (95 atoms, spin-polarised, 14 steps) on 16 vCPUs (AMD EPYC), summing to 26 min.", "r²SCAN single point, 16 runs (95 atoms, spin-polarised): from 62 s (8 k-points) to 5.3 min (3×3×3 k-mesh) on 16 vCPUs (AMD EPYC), summing to 27 min.", "r²SCAN single point, 2 runs (16 atoms): 10 s (48 k-points) and 18 s (162 k-points) on 4 vCPUs (AMD EPYC).", "Together these used 14 vCPU-hours.", "Its runs, timed or not, include those on the perfect crystal, but not any shared ones behind its element's energy."]}}